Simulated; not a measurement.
{"formula": "TiP2S6", "space_group": "Fdd2", "property": "relaxed structure and formation energy", "method": {"name": "r²SCAN", "program": "dft", "known_error": "On compounds other than oxides and halides in our tests, it missed measured formation enthalpies by 0.06 eV per atom and volumes by 1.6% on average. Its competing phases and elements may have used any of our builds. Put on one zero, their energies agreed within 0.13 meV per atom in nine of ten, but about one magnetic run in fifty ended in another state."}, "notes": ["A learned potential took the relaxation's first steps, and DFT finished it. No distortion of lower symmetry was looked for, except any that an order of spins or orbitals brings, so the crystal may be unstable against one.", "The hull is built from a list of measured and predicted phases of these elements, in the same method. Most of those were relaxed by a learned potential and then loosely by DFT, which in a few left the potential's cell as it was.", "In our tests the cohesive energies of 22 transition metals missed by 0.4 eV per atom on average, and a compound carries its elements' errors in proportion.", "A label such as S1 counts that element's sites, in the structure's order.", "The gap in r²SCAN is typically 20 to 30% too narrow, by our tests."], "caution": "Some of these results are doubtful; see the notes after them.", "structure": {"cell": {"a": 7.944, "b": 11.28, "c": 21.172}, "sites": [["Ti", "8a", 0, 0, 0], ["P", "16b", 0.1086, 0.0626, 0.1634], ["S", "16b", 0.0188, 0.2292, 0.1738], ["S", "16b", 0.0308, 0.2723, 0.3293], ["S", "16b", 0.016, 0.2157, 0.9864]], "relaxed_in": "r²SCAN", "before_relaxation": {"source": "a measured one from the Crystallography Open Database", "space_group": "Fdd2", "cell": {"a": 7.44, "b": 10.842, "c": 21.535}, "sites": [["Ti", "8a", 0, 0, 0], ["P", "16b", 0.1157, 0.0637, 0.1594], ["S", "16b", 0.0062, 0.2359, 0.1737], ["S", "16b", 0.0138, 0.2742, 0.3286], ["S", "16b", 0.0149, 0.2228, 0.9875]]}}, "values": {"formation_energy_eV_per_atom": -0.701, "energy_above_hull_meV_per_atom": 0, "cohesive_energy_eV_per_atom": 3.94, "band_gap_eV": 1.64, "gap_is_direct": false, "least_direct_gap_eV": 1.67, "density_g_per_cm3": 2.12, "volume_Å3_per_atom": 26.35, "magnetic_order": "none", "dimensions_of_bonding": 3, "is_polar": true, "nearest_neighbours_Å": {"P–S": 2.01, "Ti–S": 2.43}, "neighbours": {"Ti": "6 S (2 at 2.43, 2 at 2.45 and 2 at 2.46 Å) [TiS₆ octahedron, angles 82 to 103°]", "P": "3 S (1 at 2.01, 1 at 2.02 and 1 at 2.04 Å) and 1 P at 2.23 Å", "S1": "1 P at 2.02 Å and 1 Ti at 2.46 Å (P–S–Ti 84°)", "S2": "1 P at 2.04 Å and 1 Ti at 2.43 Å (P–S–Ti 109°)", "S3": "1 P at 2.01 Å and 1 Ti at 2.45 Å (P–S–Ti 84°)"}, "lowest_mixture_of_other_formulas": [{"formula": "P4S7", "space_group": "P2_1/c", "share_of_atoms": 0.436, "formation_energy_eV_per_atom": -0.229, "structure_is_from": "the Materials Project"}, {"formula": "Ti4P8S29", "space_group": "Cc", "share_of_atoms": 0.325, "formation_energy_eV_per_atom": -0.61, "structure_is_from": "the Materials Project"}, {"formula": "TiS2", "space_group": "P-3m1", "share_of_atoms": 0.238, "formation_energy_eV_per_atom": -1.498, "structure_is_from": "the Materials Project"}], "energy_above_that_mixture_meV_per_atom": -46}, "measured": ["Measured at an unlisted temperature: a = 7.440 Å, b = 10.842 Å and c = 21.535 Å (Jandali et al., Zeitschrift für anorganische und allgemeine Chemie 470, 39, 1980; COD 1528603). The relaxed volume is 9.2% larger. In the measured cell, the relaxed fractional coordinates put every atom within 0.13 Å of its measured place.", "Measured: volume 24.13 Å³/atom (diffraction)."], "notes_on_the_results": {"notes": ["Its volume ends 9% larger and its cell's a ends 7% longer than in the measured structure from which it began, which is beyond the usual error.", "Through its 6 S, Ti shares edges with 2 P, and corners with 2 P. Through its 3 S, P shares an edge with 1 Ti, and a corner with 1 Ti.", "The formation energy is relative to ω-Ti (lower in r²SCAN than its usual form), black P (measured enthalpies usually start from red P or else from white P, which lies higher) and orthorhombic S₈.", "Learned potentials relaxed some other structures of this formula and put them higher, and DFT didn't calculate them. The nearest is in space group P4_2/m, and is estimated to lie about 70 meV per atom higher.", "The relaxed crystal is itself among the listed phases, one from the Materials Project, and the Materials Project or the COD lists a sample in its space group.", "No moments survive from a start with parallel spins.", "The band gap is indirect, from a point near k = (0.47, 0.33, 0) to a point near k = (0.59, 0, 0). At their nearest, the two edges' k-points lie 0.21 Å⁻¹ apart. The least direct gap lies at a point near k = (0.52, 0.23, 0). Here k is in the reciprocal axes of the conventional cell."]}, "run_times": {"relaxation_and_ground_state": ["r²SCAN single point, 2 runs (18 atoms): 24 s (24 k-points, spin-polarised) and 32 s (96 k-points) on 4 vCPUs (AMD EPYC).", "r²SCAN relaxation (18 atoms, 24 k-points, 6 steps): 14 s on 16 vCPUs (AMD EPYC).", "r²SCAN single point with band energies, 2 runs (18 atoms, 24 k-points): 12 s (bands at 32 k-points) and 14 s (bands at 55 k-points) on 16 vCPUs (AMD EPYC).", "r²SCAN single point with band energies (18 atoms, 24 k-points, bands at 15 k-points): 21 s on 4 vCPUs (AMD EPYC).", "Together these used 16 vCPU-minutes."]}}